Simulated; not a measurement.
{"formula": "TlMgAsO4·6H2O", "space_group": "Pmn2_1", "property": "Pockels effect", "method": {"name": "r²SCAN perturbation theory for χ⁽²⁾, the Raman tensors and the Born charges, and r²SCAN+rVV10 finite displacements for the vibrations at Γ, in a clamped cell at 0 K and at low optical frequency", "program": "The DFT code, with our own scripts for combining those by Veithen, Gonze and Ghosez's formula", "known_error": "The error of these figures isn't known, since our tests against measurement counted no such run."}, "notes": ["The groups that contain hydrogen are held in one orientation here. In a real crystal such groups often turn or are disordered, which can average their share of the effect away.", "The values leave out spin–orbit coupling.", "The remaining notes are on the crystal's structure and ground state.", "The gap in r²SCAN+rVV10 is typically 20 to 30% too narrow, by our tests.", "With spin–orbit coupling a gap in r²SCAN+rVV10 is usually too narrow, so it needn't be nearer the real one than the gap without."], "caution": "Some of these results are doubtful; see the notes after them.", "values": {"largest_r_pm_per_V": null, "largest_n3r_pm_per_V": null, "largest_n3r_over_the_permittivity_along_the_field_pm_per_V": null}, "structure": {"cell": {"a": 6.921, "b": 6.157, "c": 11.236}, "sites": [["Tl", "2a", 0, 0.1324, -0.0014], ["Mg", "2a", 0, 0.1169, 0.6564], ["H", "2a", 0, 0.6674, 0.6252], ["H", "2a", 0, 0.7771, 0.4967], ["H", "4b", 0.1148, 0.4952, 0.7736], ["H", "4b", 0.1774, 0.6901, 0.0835], ["H", "4b", 0.1799, 0.8934, 0.3052], ["H", "4b", 0.204, 0.2812, 0.465], ["H", "4b", 0.2417, 0.8669, 0.7891], ["As", "2a", 0, 0.5115, 0.2854], ["O", "2a", 0, 0.4312, 0.7324], ["O", "2a", 0, 0.5431, 0.1366], ["O", "2a", 0, 0.7589, 0.3524], ["O", "2a", 0, 0.8068, 0.5839], ["O", "4b", 0.2013, 0.3791, 0.33], ["O", "4b", 0.2042, 0.0216, 0.7792], ["O", "4b", 0.2234, 0.2149, 0.5449]], "relaxed_in": "r²SCAN+rVV10", "starting_structure": "a calculated one from the Materials Project"}, "ground_state": {"method": "r²SCAN+rVV10", "program": "dft", "energy_above_hull_meV_per_atom": 0, "magnetic_order": "none"}, "notes_on_the_results": {"notes": ["This run failed a check, so its figures are only in these notes, as calculated, and aren't given as values. A polar vibration, at 27 cm⁻¹, is too near zero to tell whether the crystal would distort, since for such a vibration a real frequency under 28 cm⁻¹ can't be told from an imaginary one. That vibration's kinetic energy is 50% Tl and 37% O. Most of the result comes from the ions, and a proton lies in a short hydrogen bond. Harmonic vibrations describe such a bond poorly, since they leave out the proton's zero-point motion and tunnelling.", "The electrons' response keeps r²SCAN's own gap, which is about 5.1 eV on its k-mesh, though a mesh can miss the band edges. The cell is clamped, as above its acoustic resonances, so the part that a piezoelectric strain adds is left out.", "r in pm/V, with its electrons' and its ions' parts in brackets, and x, y and z along a, b and c: r₄₂ = −4.33 (−0.81, −3.53), r₂₃ = −3.33 (−0.81, −2.52), r₃₃ = +2.97 (+1.17, +1.80), r₅₁ = +1.74 (−0.09, +1.82), r₁₃ = +0.22 (−0.09, +0.31), and symmetry gives the rest.", "The largest coefficient for any polarisation of the light and direction of the field is 4.34 pm/V, for light polarised at θ = 47° from z and φ = 90° from x, and a field at θ = 85° from z and φ = 90° from x. The clamped permittivity along that field is 8.16.", "Of that coefficient, taken as positive, the electrons give +0.79 pm/V and the ions +3.55. The ions' largest part comes from the vibration at 52 cm⁻¹ (+2.50 pm/V, with its kinetic energy 69% on Tl, 17% on O and 11% on As). An assumed error of 0.06 eV/Å² in the force constants could change the largest r by about 0.51 pm/V.", "The electrons' refractive index n at low frequency is 1.617 for light polarised along a, 1.624 along b and 1.626 along c. A field E changes the refractive index n by −n³rE/2.", "The product n³r reaches 18.6 pm/V, for about the same light and field as r.", "The ratio of n³r to the clamped permittivity along the field reaches 2.28 pm/V, for about the same light and field as r.", "A proton lies in a short hydrogen bond, which harmonic vibrations describe poorly, so the ions' part is rough."]}, "run_times": {"this_property": ["r²SCAN DFPT Raman tensors and χ⁽²⁾ with their ground state (50 atoms, 18 k-points, further k-points of its own for the field's response): 1.9 min on 16 vCPUs (AMD EPYC).", "r²SCAN+rVV10 finite-difference Γ-point phonons with their ground state (50 atoms, 24 k-points): 17 min on 16 vCPUs (Intel Xeon).", "r²SCAN DFPT permittivity and Born charges with their ground state (50 atoms, 24 k-points, further k-points of its own for the field's response): 22 s on 16 vCPUs (AMD EPYC).", "Together these used 5.2 vCPU-hours."]}}